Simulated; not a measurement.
{"formula": "ZnGeO3", "space_group": "R3c", "property": "band gap", "method": {"name": "HSE06, without phonons or spin–orbit coupling, but for the values that name the coupling", "program": "dft", "known_error": "In our tests on 31 oxides and halides of Zn, Cd, Ga, In, Ge, Sn or Sb, HSE06's gap was nearly always narrower than the measured one, by 0.55 eV on average."}, "structure": {"cell": {"a": 5.016, "c": 13.052}, "sites": [["Zn", "6a", 0, 0, 0], ["Ge", "6a", 0, 0, 0.2238], ["O", "18b", 0.0542, 0.345, 0.2967]], "relaxed_in": "r²SCAN", "starting_structure": "a calculated one from the Open Quantum Materials Database"}, "values": {"band_gap_eV": 3.68, "gap_type": "direct", "valence_top_at": "Γ", "conduction_bottom_at": "Γ", "least_direct_gap_eV": 3.68, "band_gap_with_spin_orbit_eV": 3.67}, "ground_state": {"method": "r²SCAN", "program": "dft", "energy_above_hull_meV_per_atom": 81, "band_gap_eV": 2.45, "magnetic_order": "none"}, "notes_on_the_results": {"notes": ["The gap with spin–orbit coupling is HSE06's, less the 0.01 eV that the coupling takes from the gap in r²SCAN on this structure.", "The remaining notes are on the crystal's structure and ground state.", "Another structure of this formula, one from the Materials Project in space group R-3, lies 65 meV per atom below the crystal."]}, "run_times": {"this_property": ["HSE06 single point (10 atoms, 98 k-points): 12 s on 16 vCPUs (AMD EPYC).", "r²SCAN+SOC single point with band energies (10 atoms, 98 k-points, with a search for the band edges): 27 s on 16 vCPUs (AMD EPYC).", "Together these used 10 vCPU-minutes.", "Of these, the runs added for a study of the band edges with spin–orbit coupling used 7.2 vCPU-minutes."]}}